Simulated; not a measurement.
{"formula": "NiPd6Sn", "space_group": "P4/mmm", "property": "electric field gradients and quadrupole couplings", "method": {"name": "r²SCAN", "program": "dft", "known_error": "In our tests on 74 crystals, none a known magnet or with a U, 83 quadrupole couplings lay typically 10% from the measured ones, but small ones can be far off, and in four salts with nearly degenerate d orbitals Fe's Mössbauer splittings were mostly 1.6 to 3 times too large."}, "notes": ["Spin–orbit coupling is left out, which can move the gradients at and beside Sn. In our tests it moved some heavy elements' by next to nothing, and Bi's in Bi₂Se₃ by over half.", "The gradients are those of the magnetic state, whose order, uneven filling of the orbitals or slight distortion can give a site a gradient or an asymmetry that the structure's symmetry forbids.", "The remaining notes are on the crystal's structure and ground state.", "r²SCAN can give a metal moments that are too large, or that the real one lacks, and can choose the wrong order."], "caution": "Some of these results are doubtful; see the notes after them.", "values": {"sites": null}, "structure": {"cell": {"a": 3.971, "c": 7.659}, "sites": [["Ni", "1a", 0, 0, 0], ["Pd", "1c", 0.5, 0.5, 0], ["Pd", "1d", 0.5, 0.5, 0.5], ["Pd", "4i", 0, 0.5, 0.2402], ["Sn", "1b", 0, 0, 0.5]], "relaxed_in": "r²SCAN", "starting_structure": "a calculated one from the Alexandria database"}, "ground_state": {"method": "r²SCAN", "program": "dft", "energy_above_hull_meV_per_atom": 64, "magnetic_order": "antiferromagnetic"}, "notes_on_the_results": {"notes": ["The gradients are for atoms at rest. Vzz is the tensor's principal value of largest size, in 10²¹ V/m², and η its asymmetry. C_Q is the size of eQVzz/h, for ⁶¹Ni, which has spin 3/2 and Q = +162 mb (Stone, IAEA, INDC(NDS)-0833, 2021). A site's number counts its element's sites in the structure's order. None is given as a value, since a gradient at Ni didn't settle.", "The gradient at Ni didn't settle, since its Vzz of about −0.79 changes by 0.53 on a coarser mesh of k-points.", "Vzz at other sites: Pd1 −0.99, Pd2 −6.00, Pd3 −5.09 to −4.25, Sn +2.37.", "At another element's site that isn't called unsure, a coarser mesh of k-points may change the gradient by up to a quarter, or by 0.04 × 10²¹ V/m² where it is small.", "The remaining notes are on the crystal's structure and ground state.", "In its magnetic order, a distortion strains the crystal by up to 0.5% and shifts atoms by up to 0.02 Å, which is averaged out in the structure that is given."]}, "run_times": {"this_property": ["r²SCAN single point with electric field gradients (16 atoms, 784 k-points, spin-polarised): 9.3 min on 32 vCPUs (Intel Xeon).", "r²SCAN single point with electric field gradients (16 atoms, 400 k-points, spin-polarised): 1.8 min on 16 vCPUs (AMD EPYC).", "Together these used 5.4 vCPU-hours."]}}